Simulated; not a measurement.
{"formula": "BeSiAsP", "space_group": "Cc", "property": "point defect", "of": {"defect": "Ni on Be's site"}, "method": {"name": "HSE06 supercell at one k-point, with the atoms held where r²SCAN left them after a search in PBEsol, and corrected for its size", "program": "VASP 6.6.1, with our DFT code for the band gap and the permittivities, and pydefect 0.10.1 for the correction", "known_error": "Twelve levels of V to Ni in five semiconductors, none an oxide or halide, lay 0.2 eV too near the valence band on average and up to 0.75."}, "notes": ["Charges from +2 to −2 were calculated, in a supercell of 48 atoms whose images lie 9.8 Å apart. There, at one mean-value k-point, away from Γ, VASP relaxed 21 defect structures with PBEsol, and then, with r²SCAN, the best at each charge that the defect held. A relaxation stops, often at its first step in the second functional, once it is predicted to gain under 4 meV more in the first or 8 meV in the second, and that gain is counted. One that runs out of steps may have up to 50 meV left. The size correction (after Kumagai and Oba) uses a static permittivity of 10.1 to 10.5 by axis.", "Where Ni has a partly filled d or f shell, its levels are less sure, since its structures and spins are r²SCAN's, and a hybrid too can misplace such a shell.", "An electron that might trap itself beside it wasn't sought. Only the nearest neighbours are listed, so longer bonds may be left out.", "The remaining notes are on the crystal's structure and ground state.", "The gap in r²SCAN is typically 20 to 30% too narrow, by our tests."], "structure": {"cell": {"a": 7.39, "b": 7.39, "c": 6.372, "beta": 125.22}, "sites": [["Be", "4a", 0, 0.133, 0], ["Si", "4a", 0.0134, 0.3807, 0.4999], ["As", "4a", 0.1241, 0.1164, 0.7501], ["P", "4a", 0.1392, 0.3685, 0.2499]], "relaxed_in": "r²SCAN", "starting_structure": "a calculated one from the Open Quantum Materials Database"}, "values": {"host_band_gap_eV": 1.71, "stable_charges": [0, -1], "transition_levels": [{"charges": "0/-1", "above_valence_band_eV": 1.1, "below_conduction_band_eV": 0.62}]}, "ground_state": {"method": "r²SCAN", "program": "our DFT code", "energy_above_hull_meV_per_atom": 4, "magnetic_order": "none"}, "notes_on_the_results": {"notes": ["VASP then ran HSE06 on five of the defect's structures and on the perfect cell, with the atoms held. Those are the states that were stable in r²SCAN or might become so, and the hybrid hasn't tested any other charge. The valence-band top is the perfect cell's highest level, moved by r²SCAN's step from its k-point to the true top, and the gap of 1.7 eV is HSE06's by our DFT code.", "As the Fermi level rises through the gap, the defect's charge goes from 0 to −1. (0/−1) lies 1.10 eV above the valence-band top and 0.62 eV below the conduction-band bottom. No positive state was found to be stable in the gap (though the crossing (+1/0) lies only 0.02 eV inside the valence band).", "Counting from the valence-band top, the study from r²SCAN's energies, in the same gap, has (+1/0) at 0.23 eV; (0/−1) at 1.10 eV.", "At a charge of 0, with two unpaired electrons and 79% of the atoms' spin on one Ni, it has 2 P at 2.22 Å and 2 As at 2.34 Å, where Be had 2 P at 2.18 Å and 2 As at 2.25 Å. At a charge of −1, with one unpaired electron and 91% of the atoms' spin on one Ni, it has 2 P at 2.18 Å and 2 As at 2.32 Å, where Be had 2 P at 2.18 Å and 2 As at 2.25 Å."]}, "run_times": {"this_property": ["Our DFT code, r²SCAN single point (8 atoms, 75 k-points): 9 s on 4 vCPUs (AMD EPYC).", "Our DFT code, HSE06 single point with band energies, 2 runs (8 atoms, 5×5×5 k-mesh): 47 s (bands at 1 k-point) and 58 s (bands at 2 k-points) on 16 vCPUs (AMD EPYC).", "Our DFT code, r²SCAN single point with band energies (8 atoms, 128 k-points, bands at 4 k-points): 12 s on 4 vCPUs (AMD EPYC).", "Our DFT code, r²SCAN DFPT Γ-point phonons, permittivity and Born charges with their ground state (8 atoms, 147 k-points, 686-point k-mesh for the density and further k-points of its own for the field's response): 75 s on 16 vCPUs (AMD EPYC).", "pydefect, finite-size charge corrections, 26 runs: 2 to 3 s each on 4 vCPUs, summing to 55 s.", "Its runs, timed or not, include those on the perfect crystal, and the semilocal search for the defect's structures."]}}